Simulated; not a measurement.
{"formula": "SrTaO2N", "space_group": "I4/mcm", "property": "Seebeck coefficient against doping and temperature", "of": {"carriers": "holes"}, "method": {"name": "Boltzmann equation at a constant relaxation time, on HSE06's bands with spin–orbit coupling", "program": "The DFT code and BoltzTraP2 26.3.1", "known_error": "In our only tests with gaps over 1 eV in r²SCAN, on three oxides and TiCoSb, whose gaps reach 2.2 eV, it fell short of all 14 measured coefficients, typically by a third. Our tests had bands that were fitted to HSE06's levels at fewer k-points."}, "notes": ["Each mass is that of one parabolic band with as many holes and the same conductivity or Seebeck coefficient.", "The values without an axis are for grains of all orientations side by side.", "While one sign of carrier conducts, the coefficient depends on how the relaxation time changes with energy, and not on its length. The second set of values has scattering in proportion to the density of states, which in doped crystals missed measurements by more, nearly always falling short, and sometimes had the wrong sign.", "Doping only moves the Fermi level in the static crystal's bands, which is crude at 10²¹ per cm³. Phonon drag and polarons are left out, and whether the crystal can be so doped or so heated isn't calculated.", "The remaining notes are on the crystal's structure and ground state.", "A real form can lie above another if it is made at high pressure or temperature. DFT can also misrank two forms, as r²SCAN puts rutile above anatase, and hcp Co above bcc.", "The gap in r²SCAN is typically 20 to 30% too narrow, by our tests."], "caution": "Some of these results are doubtful; see the notes after them.", "values": {"net_doping_per_cm3": [1e+18, 1e+19, 1e+20, 1e+21], "seebeck_coefficient_microvolt_per_K": {"300 K": [485, 291, 126, 53], "600 K": [600, 403, 220, 96], "900 K": [676, 478, 288, 133]}, "seebeck_coefficient_with_scattering_by_density_of_states_microvolt_per_K": {"300 K": [427, 234, 76, 8], "600 K": [520, 323, 140, 22], "900 K": [581, 383, 192, 45]}, "seebeck_coefficient_by_axis_microvolt_per_K": {"a": {"300 K": [476, 282, 117, 75], "600 K": [599, 402, 224, 127], "900 K": [698, 501, 314, 172]}, "c": {"300 K": [486, 292, 127, 51], "600 K": [600, 403, 220, 92], "900 K": [673, 475, 284, 128]}}, "conductivity_over_relaxation_time_1e18_per_ohm_m_s": {"300 K": [0.07, 0.69, 6.6, 55], "600 K": [0.064, 0.64, 6.2, 52], "900 K": [0.057, 0.57, 5.6, 47]}, "conductivity_over_relaxation_time_by_axis_1e18_per_ohm_m_s": {"a": {"300 K": [0.012, 0.11, 1.0, 8.8], "600 K": [0.01, 0.1, 0.95, 9.0], "900 K": [0.0094, 0.094, 0.92, 8.9]}, "c": {"300 K": [0.19, 1.8, 18, 150], "600 K": [0.17, 1.7, 17, 140], "900 K": [0.15, 1.5, 15, 120]}}, "undoped_seebeck_coefficient_microvolt_per_K": {"900 K": -78}, "undoped_seebeck_coefficient_with_scattering_by_density_of_states_microvolt_per_K": {"900 K": 65}, "undoped_seebeck_coefficient_by_axis_microvolt_per_K": {"a": {"900 K": -821}, "c": {"900 K": 192}}, "undoped_conductivity_over_relaxation_time_1e18_per_ohm_m_s": {"900 K": 7.8e-05}, "undoped_conductivity_over_relaxation_time_by_axis_1e18_per_ohm_m_s": {"a": {"900 K": 3.1e-05}, "c": {"900 K": 0.00017}}, "undoped_carriers_of_each_sign_per_cm3": {"900 K": 640000000000000.0}, "fermi_level_below_the_valence_band_top_eV": {"300 K": [-0.08, -0.02, 0.07, 0.27], "600 K": [-0.22, -0.1, 0.04, 0.25], "900 K": [-0.39, -0.21, -0.03, 0.22]}, "conductivity_mass_in_electron_masses": {"300 K": [0.4, 0.41, 0.42, 0.51], "600 K": [0.44, 0.44, 0.45, 0.54], "900 K": [0.49, 0.49, 0.51, 0.6]}, "seebeck_mass_in_electron_masses": {"300 K": [0.94, 0.95, 1.0, 1.8], "600 K": [1.1, 1.2, 1.2, 1.7], "900 K": [1.4, 1.4, 1.4, 1.7]}, "highest_power_factor_over_relaxation_time_1e10_W_per_m_K2_s": {"300 K": 16, "600 K": 48, "900 K": 83}, "doping_at_that_power_factor_per_cm3": {"300 K": 9e+20, "600 K": 9e+20, "900 K": 1e+21}, "seebeck_coefficient_at_that_power_factor_microvolt_per_K": {"300 K": 56, "600 K": 102, "900 K": 133}, "with_a_coefficient_of_at_least_100_microvolt_per_K": {"highest_power_factor_over_relaxation_time_1e10_W_per_m_K2_s": {"300 K": 11}, "doping_at_that_power_factor_per_cm3": {"300 K": 2e+20}, "seebeck_coefficient_at_that_power_factor_microvolt_per_K": {"300 K": 102}}, "gap_of_these_bands_eV": 1.93}, "structure": {"cell": {"a": 5.621, "c": 8.191}, "sites": [["Sr", "4b", 0, 0.5, 0.25], ["Ta", "4c", 0, 0, 0], ["O", "8h", 0.2026, 0.7026, 0], ["N", "4a", 0, 0, 0.25]], "relaxed_in": "r²SCAN", "starting_structure": "a calculated one from the Materials Project"}, "ground_state": {"method": "r²SCAN", "program": "dft", "energy_above_hull_meV_per_atom": 48, "magnetic_order": "none"}, "notes_on_the_results": {"notes": ["HSE06's levels were calculated at every k-point. A rough fit to them, from r²SCAN's bands, served only to choose the first of those k-points.", "The bands have a gap of 1.93 eV, against a gap of 1.11 eV in r²SCAN with spin–orbit coupling.", "Within 0.3 eV of their top, the valence bands have maxima at Γ (one valley), at Γ (one valley, 0.23 eV lower) and at Γ (one valley, 0.25 eV lower).", "The sums count the calculated bands' states within 1.2 eV of the band edges, with BoltzTraP2's limit on the Fermi function's argument (fd._FD_XMAX) set to 60. For the second set, our script finds the mean squared velocity at each energy in bins of 0.005 meV, on up to eight randomly shifted k-meshes.", "BoltzTraP2 interpolated the bands from 369 k-points that symmetry leaves distinct, and misses further points near the edges by about 1 meV. As a check, the sums were repeated with those further points in the interpolation, with other random shifts. That changes the given tables of Seebeck coefficients and conductivities by 1% or less, with a coefficient's size taken as at least 86 μV/K and at most 500.", "The undoped values hang on the gap, and the coefficient above all on the assumption that electrons and holes have the same relaxation time. At 900 K the two sets disagree even in its sign, so the bands alone don't settle it. At 900 K they hold only for a perfect crystal, since a real one's defects can outnumber so few carriers. At 300 and 600 K so few carriers cross the gap that they aren't given.", "The highest power factor is sought among the dopings of 10¹⁷ to 10²¹ per cm³ that give the coefficient the carriers' own sign, and leave the Fermi level within 0.5 eV of the gap. At 900 K it is still rising at one of those limits. At 300 K its coefficient is under 100 μV/K in size, so the carriers' own conduction of heat would leave a poor thermoelectric.", "The remaining notes are on the crystal's structure and ground state.", "The crystal lies 48 meV per atom above another structure of this formula, one from the Materials Project in space group Pmc2_1."]}, "run_times": {"this_property": ["r²SCAN+SOC single point with band energies, 5 runs (10 atoms, 75 k-points): from 11 s (bands at 48 k-points) to 27 s (bands at 155 k-points) on 16 vCPUs (AMD EPYC), summing to 83 s.", "r²SCAN+SOC single point with band energies, 2 runs (10 atoms, 75 k-points): 14 s (bands at 8 k-points) and 21 s (bands at 12 k-points) on 4 vCPUs (AMD EPYC).", "Gaussian-process model of a hybrid's correction to the bands, 4 runs: 1 to 2 s each on 4 vCPUs (Intel Xeon), summing to 7 s.", "HSE06+SOC single point with band energies, 9 runs (10 atoms, 75 k-points, light settings): from 75 s (bands at 12 k-points) to 6.9 min (bands at 93 k-points) on 16 vCPUs, summing to 28 min.", "BoltzTraP2, band interpolation and Boltzmann transport, 2 runs (10 atoms, 8 bands): 40 s (393 irreducible k-points) and 44 s (369 irreducible k-points) on 4 vCPUs (AMD EPYC).", "BoltzTraP2, band interpolation and search for valleys (10 atoms, 8 bands, 369 irreducible k-points): 30 s on 4 vCPUs (AMD EPYC).", "Together these used 7.9 vCPU-hours."]}}